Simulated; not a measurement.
{"series": "exchange with a surface group, as the site's atoms change (reaction: GeH₃SiH₃(g) + H* → SiH₃* + GeH₄(g); crystal: Si; face: (001)-2×1; cover of the other sites: H)", "what_changes": "the site's atoms", "about": "These values are gathered from the members' own records, and the series may have further members that aren't given here. A pair of members is compared in the methods that have both. The methods disagree on it if two put it in opposite orders, each by more than any stated margin, and it's otherwise too close to tell if one is within that margin. Signs are counted likewise. A percentage is null where the mean size is within the margin. Agreement between methods doesn't show that they're right.", "quantities": [{"quantity": "the barrier from the lowest earlier minimum on the surface to the saddle, in eV", "methods_and_checks": ["Plane-wave PAW DFT on slabs in VASP 6.6.1, with no zero-point terms. A learned potential proposed the structures, r²SCAN+rVV10 converged them, and any other method is a single point on those. This sort of step hasn't been checked against measurements. Where 17 of our saddles' energies from the gas were set against experiments, mostly for small molecules on silicon and metals, r²SCAN+rVV10 was off by 0.38 eV on average (70% of their mean size), and too low in 16. On the same structures the error was 0.30 eV (55%) in rev-vdW-DF2, 0.28 eV (51%) in RPBE. These checks, and any counts of repeated searches, are from calculations in our DFT code, another code. On our DFT code's structures for 81 cases, VASP's barriers and energies differed from that code's by a mean 0.016 eV in r²SCAN+rVV10 (1.4% of their mean size), by 0.009 eV or less in HSE06-D3(BJ) and RPBE (under 1%), and by 0.031 eV in rev-vdW-DF2 (3%). In the 38 quickest of 64 cases that were repeated whole, r²SCAN+rVV10's values differed by a median 0.013 eV (1%). But three of those searches ended with another path or site, and had values up to fourfold, or 1.5 eV, apart. RPBE has no dispersion term, so can put a state that dispersion binds, as it does a large adsorbed molecule, far too high. The methods' agreement is therefore also counted without it. A value “on a cluster” is a hybrid's on the slab, corrected to the named method on a cluster that is cut from it, and so isn't independent of that hybrid's."], "members": [{"member": "at a surface Ge atom next to Ge", "r²SCAN+rVV10": 2.18, "CCSD(T) on a cluster": 2.57, "HSE06-D3(BJ)": 2.26, "rev-vdW-DF2": 2.02, "RPBE": 1.97, "ωB97M-V on a cluster": 2.65}, {"member": "at a surface Ge atom next to Si", "r²SCAN+rVV10": 1.99, "CCSD(T) on a cluster": 2.21, "HSE06-D3(BJ)": 2.03, "rev-vdW-DF2": 1.83, "RPBE": 1.61, "ωB97M-V on a cluster": 2.14}, {"member": "at a surface Si atom", "note": "Its own record lists a doubt.", "r²SCAN+rVV10": 2.05, "CCSD(T) on a cluster": 2.27, "HSE06-D3(BJ)": 2.09, "rev-vdW-DF2": 1.9, "RPBE": 1.61, "ωB97M-V on a cluster": 2.16}], "agreement": {"margin": 0.03, "all methods but CCSD(T) on a cluster and RPBE and ωB97M-V on a cluster": {"on_each_member's_sign": {"agree": 3, "disagree": 0}, "on_each_pair's_order": {"agree": 3, "disagree": 0}}, "all methods": {"on_each_member's_sign": {"agree": 3, "disagree": 0}, "on_each_pair's_order": {"agree": 2, "disagree": 0, "too_close_to_tell": 1}}, "HSE06-D3(BJ) against r²SCAN+rVV10": {"on_each_member's_sign": {"agree": 3, "disagree": 0}, "on_each_pair's_order": {"agree": 3, "disagree": 0}, "mean_difference": 0.0533, "mean_absolute_difference_as_percent_of_the_mean_size": 2.6, "mean_absolute_difference_in_changes_between_members_as_percent_of_their_mean_size": 21.1}, "rev-vdW-DF2 against r²SCAN+rVV10": {"on_each_member's_sign": {"agree": 3, "disagree": 0}, "on_each_pair's_order": {"agree": 3, "disagree": 0}, "mean_difference": -0.157, "mean_absolute_difference_as_percent_of_the_mean_size": 7.6, "mean_absolute_difference_in_changes_between_members_as_percent_of_their_mean_size": 5.3}, "CCSD(T) on a cluster against r²SCAN+rVV10": {"on_each_member's_sign": {"agree": 3, "disagree": 0}, "on_each_pair's_order": {"agree": 3, "disagree": 0}, "mean_difference": 0.277, "mean_absolute_difference_as_percent_of_the_mean_size": 13.3, "mean_absolute_difference_in_changes_between_members_as_percent_of_their_mean_size": 89.5}, "RPBE against r²SCAN+rVV10": {"on_each_member's_sign": {"agree": 3, "disagree": 0}, "on_each_pair's_order": {"agree": 2, "disagree": 0, "too_close_to_tell": 1}, "mean_difference": -0.343, "mean_absolute_difference_as_percent_of_the_mean_size": 16.6, "mean_absolute_difference_in_changes_between_members_as_percent_of_their_mean_size": 121.1}, "ωB97M-V on a cluster against r²SCAN+rVV10": {"on_each_member's_sign": {"agree": 3, "disagree": 0}, "on_each_pair's_order": {"agree": 2, "disagree": 0, "too_close_to_tell": 1}, "mean_difference": 0.243, "mean_absolute_difference_as_percent_of_the_mean_size": 11.7, "mean_absolute_difference_in_changes_between_members_as_percent_of_their_mean_size": 189.5}}}, {"quantity": "the largest rise on the whole way from the reactants to the products, any desorption included, in eV", "methods_and_checks": ["Plane-wave PAW DFT on slabs in VASP 6.6.1, with no zero-point terms. A learned potential proposed the structures, r²SCAN+rVV10 converged them, and any other method is a single point on those. This sort of step hasn't been checked against measurements. Where 17 of our saddles' energies from the gas were set against experiments, mostly for small molecules on silicon and metals, r²SCAN+rVV10 was off by 0.38 eV on average (70% of their mean size), and too low in 16. On the same structures the error was 0.30 eV (55%) in rev-vdW-DF2, 0.28 eV (51%) in RPBE. These checks, and any counts of repeated searches, are from calculations in our DFT code, another code. On our DFT code's structures for 81 cases, VASP's barriers and energies differed from that code's by a mean 0.016 eV in r²SCAN+rVV10 (1.4% of their mean size), by 0.009 eV or less in HSE06-D3(BJ) and RPBE (under 1%), and by 0.031 eV in rev-vdW-DF2 (3%). In the 38 quickest of 64 cases that were repeated whole, r²SCAN+rVV10's values differed by a median 0.013 eV (1%). But three of those searches ended with another path or site, and had values up to fourfold, or 1.5 eV, apart. RPBE has no dispersion term, so can put a state that dispersion binds, as it does a large adsorbed molecule, far too high. The methods' agreement is therefore also counted without it. A value “on a cluster” is a hybrid's on the slab, corrected to the named method on a cluster that is cut from it, and so isn't independent of that hybrid's."], "members": [{"member": "at a surface Ge atom next to Ge", "r²SCAN+rVV10": 2.18, "CCSD(T) on a cluster": 2.57, "HSE06-D3(BJ)": 2.26, "rev-vdW-DF2": 2.02, "RPBE": 2.36, "ωB97M-V on a cluster": 2.65}, {"member": "at a surface Ge atom next to Si", "r²SCAN+rVV10": 1.99, "CCSD(T) on a cluster": 2.21, "HSE06-D3(BJ)": 2.03, "rev-vdW-DF2": 1.83, "RPBE": 1.99, "ωB97M-V on a cluster": 2.14}, {"member": "at a surface Si atom", "note": "Its own record lists a doubt.", "r²SCAN+rVV10": 2.05, "CCSD(T) on a cluster": 2.27, "HSE06-D3(BJ)": 2.09, "rev-vdW-DF2": 1.9, "RPBE": 1.97, "ωB97M-V on a cluster": 2.16}], "agreement": {"margin": 0.03, "all methods but CCSD(T) on a cluster and RPBE and ωB97M-V on a cluster": {"on_each_member's_sign": {"agree": 3, "disagree": 0}, "on_each_pair's_order": {"agree": 3, "disagree": 0}}, "all methods": {"on_each_member's_sign": {"agree": 3, "disagree": 0}, "on_each_pair's_order": {"agree": 2, "disagree": 0, "too_close_to_tell": 1}}, "HSE06-D3(BJ) against r²SCAN+rVV10": {"on_each_member's_sign": {"agree": 3, "disagree": 0}, "on_each_pair's_order": {"agree": 3, "disagree": 0}, "mean_difference": 0.0533, "mean_absolute_difference_as_percent_of_the_mean_size": 2.6, "mean_absolute_difference_in_changes_between_members_as_percent_of_their_mean_size": 21.1}, "rev-vdW-DF2 against r²SCAN+rVV10": {"on_each_member's_sign": {"agree": 3, "disagree": 0}, "on_each_pair's_order": {"agree": 3, "disagree": 0}, "mean_difference": -0.157, "mean_absolute_difference_as_percent_of_the_mean_size": 7.6, "mean_absolute_difference_in_changes_between_members_as_percent_of_their_mean_size": 5.3}, "CCSD(T) on a cluster against r²SCAN+rVV10": {"on_each_member's_sign": {"agree": 3, "disagree": 0}, "on_each_pair's_order": {"agree": 3, "disagree": 0}, "mean_difference": 0.277, "mean_absolute_difference_as_percent_of_the_mean_size": 13.3, "mean_absolute_difference_in_changes_between_members_as_percent_of_their_mean_size": 89.5}, "RPBE against r²SCAN+rVV10": {"on_each_member's_sign": {"agree": 3, "disagree": 0}, "on_each_pair's_order": {"agree": 2, "disagree": 0, "too_close_to_tell": 1}, "mean_difference": 0.0333, "mean_absolute_difference_as_percent_of_the_mean_size": 4.2, "mean_absolute_difference_in_changes_between_members_as_percent_of_their_mean_size": 136.8}, "ωB97M-V on a cluster against r²SCAN+rVV10": {"on_each_member's_sign": {"agree": 3, "disagree": 0}, "on_each_pair's_order": {"agree": 2, "disagree": 0, "too_close_to_tell": 1}, "mean_difference": 0.243, "mean_absolute_difference_as_percent_of_the_mean_size": 11.7, "mean_absolute_difference_in_changes_between_members_as_percent_of_their_mean_size": 189.5}}}, {"quantity": "the saddle's energy from the gas, in eV", "methods_and_checks": ["Plane-wave PAW DFT on slabs in VASP 6.6.1, with no zero-point terms. A learned potential proposed the structures, r²SCAN+rVV10 converged them, and any other method is a single point on those. This sort of step hasn't been checked against measurements. Where 17 of our saddles' energies from the gas were set against experiments, mostly for small molecules on silicon and metals, r²SCAN+rVV10 was off by 0.38 eV on average (70% of their mean size), and too low in 16. On the same structures the error was 0.30 eV (55%) in rev-vdW-DF2, 0.28 eV (51%) in RPBE. These checks, and any counts of repeated searches, are from calculations in our DFT code, another code. On our DFT code's structures for 81 cases, VASP's barriers and energies differed from that code's by a mean 0.016 eV in r²SCAN+rVV10 (1.4% of their mean size), by 0.009 eV or less in HSE06-D3(BJ) and RPBE (under 1%), and by 0.031 eV in rev-vdW-DF2 (3%). In the 38 quickest of 64 cases that were repeated whole, r²SCAN+rVV10's values differed by a median 0.013 eV (1%). But three of those searches ended with another path or site, and had values up to fourfold, or 1.5 eV, apart. RPBE has no dispersion term, so can put a state that dispersion binds, as it does a large adsorbed molecule, far too high. The methods' agreement is therefore also counted without it. A value “on a cluster” is a hybrid's on the slab, corrected to the named method on a cluster that is cut from it, and so isn't independent of that hybrid's."], "members": [{"member": "at a surface Ge atom next to Ge", "r²SCAN+rVV10": 1.83, "CCSD(T) on a cluster": 2.09, "HSE06-D3(BJ)": 1.74, "rev-vdW-DF2": 1.67, "RPBE": 2.36, "ωB97M-V on a cluster": 2.16}, {"member": "at a surface Ge atom next to Si", "r²SCAN+rVV10": 1.63, "CCSD(T) on a cluster": 1.71, "HSE06-D3(BJ)": 1.49, "rev-vdW-DF2": 1.45, "RPBE": 1.99, "ωB97M-V on a cluster": 1.63}, {"member": "at a surface Si atom", "note": "Its own record lists a doubt.", "r²SCAN+rVV10": 1.69, "CCSD(T) on a cluster": 1.77, "HSE06-D3(BJ)": 1.56, "rev-vdW-DF2": 1.52, "RPBE": 1.97, "ωB97M-V on a cluster": 1.66}], "agreement": {"margin": 0.03, "all methods but CCSD(T) on a cluster and RPBE and ωB97M-V on a cluster": {"on_each_member's_sign": {"agree": 3, "disagree": 0}, "on_each_pair's_order": {"agree": 3, "disagree": 0}}, "all methods": {"on_each_member's_sign": {"agree": 3, "disagree": 0}, "on_each_pair's_order": {"agree": 2, "disagree": 0, "too_close_to_tell": 1}}, "HSE06-D3(BJ) against r²SCAN+rVV10": {"on_each_member's_sign": {"agree": 3, "disagree": 0}, "on_each_pair's_order": {"agree": 3, "disagree": 0}, "mean_difference": -0.12, "mean_absolute_difference_as_percent_of_the_mean_size": 7.0, "mean_absolute_difference_in_changes_between_members_as_percent_of_their_mean_size": 25.0}, "rev-vdW-DF2 against r²SCAN+rVV10": {"on_each_member's_sign": {"agree": 3, "disagree": 0}, "on_each_pair's_order": {"agree": 3, "disagree": 0}, "mean_difference": -0.17, "mean_absolute_difference_as_percent_of_the_mean_size": 9.9, "mean_absolute_difference_in_changes_between_members_as_percent_of_their_mean_size": 10.0}, "CCSD(T) on a cluster against r²SCAN+rVV10": {"on_each_member's_sign": {"agree": 3, "disagree": 0}, "on_each_pair's_order": {"agree": 3, "disagree": 0}, "mean_difference": 0.14, "mean_absolute_difference_as_percent_of_the_mean_size": 8.2, "mean_absolute_difference_in_changes_between_members_as_percent_of_their_mean_size": 90.0}, "RPBE against r²SCAN+rVV10": {"on_each_member's_sign": {"agree": 3, "disagree": 0}, "on_each_pair's_order": {"agree": 2, "disagree": 0, "too_close_to_tell": 1}, "mean_difference": 0.39, "mean_absolute_difference_as_percent_of_the_mean_size": 22.7, "mean_absolute_difference_in_changes_between_members_as_percent_of_their_mean_size": 125.0}, "ωB97M-V on a cluster against r²SCAN+rVV10": {"on_each_member's_sign": {"agree": 3, "disagree": 0}, "on_each_pair's_order": {"agree": 2, "disagree": 0, "too_close_to_tell": 1}, "mean_difference": 0.1, "mean_absolute_difference_as_percent_of_the_mean_size": 7.0, "mean_absolute_difference_in_changes_between_members_as_percent_of_their_mean_size": 180.0}}}, {"quantity": "the adsorption energy, in eV", "methods_and_checks": ["Plane-wave PAW DFT on slabs in VASP 6.6.1, with no zero-point terms. A learned potential proposed the structures, r²SCAN+rVV10 converged them, and any other method is a single point on those. This sort of step hasn't been checked against measurements. Where 17 of our saddles' energies from the gas were set against experiments, mostly for small molecules on silicon and metals, r²SCAN+rVV10 was off by 0.38 eV on average (70% of their mean size), and too low in 16. On the same structures the error was 0.30 eV (55%) in rev-vdW-DF2, 0.28 eV (51%) in RPBE. These checks, and any counts of repeated searches, are from calculations in our DFT code, another code. On our DFT code's structures for 81 cases, VASP's barriers and energies differed from that code's by a mean 0.016 eV in r²SCAN+rVV10 (1.4% of their mean size), by 0.009 eV or less in HSE06-D3(BJ) and RPBE (under 1%), and by 0.031 eV in rev-vdW-DF2 (3%). In the 38 quickest of 64 cases that were repeated whole, r²SCAN+rVV10's values differed by a median 0.013 eV (1%). But three of those searches ended with another path or site, and had values up to fourfold, or 1.5 eV, apart. RPBE has no dispersion term, so can put a state that dispersion binds, as it does a large adsorbed molecule, far too high. The methods' agreement is therefore also counted without it. A value “on a cluster” is a hybrid's on the slab, corrected to the named method on a cluster that is cut from it, and so isn't independent of that hybrid's."], "members": [{"member": "at a surface Ge atom next to Ge", "r²SCAN+rVV10": -0.35, "CCSD(T) on a cluster": -0.48, "HSE06-D3(BJ)": -0.52, "rev-vdW-DF2": -0.36, "RPBE": 0.39, "ωB97M-V on a cluster": -0.49}, {"member": "at a surface Ge atom next to Si", "r²SCAN+rVV10": -0.36, "CCSD(T) on a cluster": -0.51, "HSE06-D3(BJ)": -0.54, "rev-vdW-DF2": -0.38, "RPBE": 0.38, "ωB97M-V on a cluster": -0.5}, {"member": "at a surface Si atom", "note": "Its own record lists a doubt.", "r²SCAN+rVV10": -0.36, "CCSD(T) on a cluster": -0.5, "HSE06-D3(BJ)": -0.53, "rev-vdW-DF2": -0.38, "RPBE": 0.36, "ωB97M-V on a cluster": -0.5}], "agreement": {"margin": 0.03, "all methods but CCSD(T) on a cluster and RPBE and ωB97M-V on a cluster": {"on_each_member's_sign": {"agree": 3, "disagree": 0}, "on_each_pair's_order": {"agree": 0, "disagree": 0, "too_close_to_tell": 3}}, "all methods": {"on_each_member's_sign": {"agree": 0, "disagree": 3}, "on_each_pair's_order": {"agree": 0, "disagree": 0, "too_close_to_tell": 3}}, "HSE06-D3(BJ) against r²SCAN+rVV10": {"on_each_member's_sign": {"agree": 3, "disagree": 0}, "on_each_pair's_order": {"agree": 0, "disagree": 0, "too_close_to_tell": 3}, "mean_difference": -0.173, "mean_absolute_difference_as_percent_of_the_mean_size": 48.6, "mean_absolute_difference_in_changes_between_members_as_percent_of_their_mean_size": null}, "rev-vdW-DF2 against r²SCAN+rVV10": {"on_each_member's_sign": {"agree": 3, "disagree": 0}, "on_each_pair's_order": {"agree": 0, "disagree": 0, "too_close_to_tell": 3}, "mean_difference": -0.0167, "mean_absolute_difference_as_percent_of_the_mean_size": 4.7, "mean_absolute_difference_in_changes_between_members_as_percent_of_their_mean_size": null}, "CCSD(T) on a cluster against r²SCAN+rVV10": {"on_each_member's_sign": {"agree": 3, "disagree": 0}, "on_each_pair's_order": {"agree": 0, "disagree": 0, "too_close_to_tell": 3}, "mean_difference": -0.14, "mean_absolute_difference_as_percent_of_the_mean_size": 39.3, "mean_absolute_difference_in_changes_between_members_as_percent_of_their_mean_size": null}, "RPBE against r²SCAN+rVV10": {"on_each_member's_sign": {"agree": 0, "disagree": 3}, "on_each_pair's_order": {"agree": 0, "disagree": 0, "too_close_to_tell": 3}, "mean_difference": 0.733, "mean_absolute_difference_as_percent_of_the_mean_size": 205.6, "mean_absolute_difference_in_changes_between_members_as_percent_of_their_mean_size": null}, "ωB97M-V on a cluster against r²SCAN+rVV10": {"on_each_member's_sign": {"agree": 3, "disagree": 0}, "on_each_pair's_order": {"agree": 0, "disagree": 0, "too_close_to_tell": 3}, "mean_difference": -0.14, "mean_absolute_difference_as_percent_of_the_mean_size": 39.3, "mean_absolute_difference_in_changes_between_members_as_percent_of_their_mean_size": null}}}, {"quantity": "the reaction energy, in eV", "methods_and_checks": ["Plane-wave PAW DFT on slabs in VASP 6.6.1, with no zero-point terms. A learned potential proposed the structures, r²SCAN+rVV10 converged them, and any other method is a single point on those. This sort of step hasn't been checked against measurements. Where 17 of our saddles' energies from the gas were set against experiments, mostly for small molecules on silicon and metals, r²SCAN+rVV10 was off by 0.38 eV on average (70% of their mean size), and too low in 16. On the same structures the error was 0.30 eV (55%) in rev-vdW-DF2, 0.28 eV (51%) in RPBE. These checks, and any counts of repeated searches, are from calculations in our DFT code, another code. On our DFT code's structures for 81 cases, VASP's barriers and energies differed from that code's by a mean 0.016 eV in r²SCAN+rVV10 (1.4% of their mean size), by 0.009 eV or less in HSE06-D3(BJ) and RPBE (under 1%), and by 0.031 eV in rev-vdW-DF2 (3%). In the 38 quickest of 64 cases that were repeated whole, r²SCAN+rVV10's values differed by a median 0.013 eV (1%). But three of those searches ended with another path or site, and had values up to fourfold, or 1.5 eV, apart. RPBE has no dispersion term, so can put a state that dispersion binds, as it does a large adsorbed molecule, far too high. The methods' agreement is therefore also counted without it. A value “on a cluster” is a hybrid's on the slab, corrected to the named method on a cluster that is cut from it, and so isn't independent of that hybrid's."], "members": [{"member": "at a surface Ge atom next to Ge", "r²SCAN+rVV10": -0.27, "CCSD(T) on a cluster": -0.38, "HSE06-D3(BJ)": -0.37, "rev-vdW-DF2": -0.31, "RPBE": -0.1, "ωB97M-V on a cluster": -0.35}, {"member": "at a surface Ge atom next to Si", "r²SCAN+rVV10": -0.27, "CCSD(T) on a cluster": -0.37, "HSE06-D3(BJ)": -0.37, "rev-vdW-DF2": -0.31, "RPBE": -0.1, "ωB97M-V on a cluster": -0.34}, {"member": "at a surface Si atom", "note": "Its own record lists a doubt.", "r²SCAN+rVV10": -0.15, "CCSD(T) on a cluster": -0.24, "HSE06-D3(BJ)": -0.27, "rev-vdW-DF2": -0.2, "RPBE": 0.02, "ωB97M-V on a cluster": -0.2}], "agreement": {"margin": 0.03, "all methods but CCSD(T) on a cluster and RPBE and ωB97M-V on a cluster": {"on_each_member's_sign": {"agree": 3, "disagree": 0}, "on_each_pair's_order": {"agree": 2, "disagree": 0, "too_close_to_tell": 1}}, "all methods": {"on_each_member's_sign": {"agree": 2, "disagree": 0, "too_close_to_tell": 1}, "on_each_pair's_order": {"agree": 2, "disagree": 0, "too_close_to_tell": 1}}, "HSE06-D3(BJ) against r²SCAN+rVV10": {"on_each_member's_sign": {"agree": 3, "disagree": 0}, "on_each_pair's_order": {"agree": 2, "disagree": 0, "too_close_to_tell": 1}, "mean_difference": -0.107, "mean_absolute_difference_as_percent_of_the_mean_size": 46.4, "mean_absolute_difference_in_changes_between_members_as_percent_of_their_mean_size": 16.7}, "rev-vdW-DF2 against r²SCAN+rVV10": {"on_each_member's_sign": {"agree": 3, "disagree": 0}, "on_each_pair's_order": {"agree": 2, "disagree": 0, "too_close_to_tell": 1}, "mean_difference": -0.0433, "mean_absolute_difference_as_percent_of_the_mean_size": 18.8, "mean_absolute_difference_in_changes_between_members_as_percent_of_their_mean_size": 8.3}, "CCSD(T) on a cluster against r²SCAN+rVV10": {"on_each_member's_sign": {"agree": 3, "disagree": 0}, "on_each_pair's_order": {"agree": 2, "disagree": 0, "too_close_to_tell": 1}, "mean_difference": -0.1, "mean_absolute_difference_as_percent_of_the_mean_size": 43.5, "mean_absolute_difference_in_changes_between_members_as_percent_of_their_mean_size": 16.7}, "RPBE against r²SCAN+rVV10": {"on_each_member's_sign": {"agree": 2, "disagree": 0, "too_close_to_tell": 1}, "on_each_pair's_order": {"agree": 2, "disagree": 0, "too_close_to_tell": 1}, "mean_difference": 0.17, "mean_absolute_difference_as_percent_of_the_mean_size": 73.9, "mean_absolute_difference_in_changes_between_members_as_percent_of_their_mean_size": 0.0}, "ωB97M-V on a cluster against r²SCAN+rVV10": {"on_each_member's_sign": {"agree": 3, "disagree": 0}, "on_each_pair's_order": {"agree": 2, "disagree": 0, "too_close_to_tell": 1}, "mean_difference": -0.0667, "mean_absolute_difference_as_percent_of_the_mean_size": 29.0, "mean_absolute_difference_in_changes_between_members_as_percent_of_their_mean_size": 25.0}}}]}